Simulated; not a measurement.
{"material": "amorphous In₂₀Ga₈S₆₆Se₆", "nominal_atomic_percent": {"Ga": 8.0, "In": 20.0, "S": 66.0, "Se": 6.0}, "how_its_cells_were_made": "A learned potential (a NEP) cooled 6 melts of about 100 atoms (starting temperature 1200 K) at 0.7 K/ps, under 0.3 GPa, and another, PET-MAD, annealed them. VASP, in r²SCAN+rVV10 without spin, then relaxed each glass's atoms and volume at 0 K. The melts were cooled under a load, which was chosen to bring six trial glasses near their measured densities. So fast a quench leaves more disorder than a real glass has, and the composition may really crystallise or unmix.", "cell": "Number 6 of 6. One cell's values scatter about the glass's.", "atoms_in_the_cell": {"Ga": 8, "In": 20, "S": 66, "Se": 6}, "structure": {"method": "A learned potential's quench, last relaxed in r²SCAN+rVV10 by our DFT code.", "cubic_cell_side_angstrom": 13.534, "positions_angstrom": {"Ga": [[13.13, 5.05, 2.32], [4.05, 1.6, 12.78], [10.34, 0.51, 9.93], [4.33, 11.23, 8.03], [4.29, 8.09, 5.97], [4.58, 4.77, 11.09], [12.31, 9.02, 0.33], [10.19, 11.69, 0.9]], "In": [[8.81, 9.22, 12.21], [5.3, 13.24, 1.57], [0.36, 3.96, 5.7], [2.26, 2.46, 2.46], [13.16, 1.96, 9.37], [5.83, 4.1, 1.2], [7.22, 10.22, 2.87], [8.27, 0.33, 4.01], [11.6, 1.35, 3.2], [7.58, 9.67, 7.19], [10.64, 7.17, 5.73], [7.01, 13.45, 7.86], [4.53, 4.5, 7.33], [6.84, 6.45, 4.72], [9.48, 4.21, 3.87], [3.4, 5.27, 4.22], [12.03, 0.84, 12.68], [5.01, 12.13, 4.95], [10.35, 0.99, 6.67], [9.49, 7.64, 1.77]], "S": [[8.92, 5.37, 5.99], [6.11, 12.04, 12.98], [4.82, 10.96, 2.73], [0.19, 5.87, 0.33], [11.02, 9.89, 2.01], [12.54, 8.73, 10.17], [1.33, 12.81, 4.4], [1.09, 9.58, 3.69], [1.62, 9.75, 12.47], [4.5, 11.72, 11.82], [9.78, 8.66, 7.95], [3.71, 13.49, 11.16], [13.02, 3.01, 11.95], [12.52, 13.31, 10.46], [9.54, 1.36, 12.0], [13.28, 9.82, 8.58], [10.82, 2.43, 8.68], [11.69, 9.4, 5.24], [9.72, 3.44, 11.63], [0.17, 9.26, 5.51], [7.46, 8.76, 0.76], [3.46, 4.55, 1.76], [12.08, 5.74, 8.83], [6.06, 5.64, 12.69], [0.43, 7.73, 1.2], [0.45, 11.47, 3.16], [7.54, 8.14, 10.38], [13.36, 6.86, 10.0], [12.71, 6.12, 6.89], [6.59, 1.41, 9.87], [3.41, 6.56, 10.31], [8.99, 7.22, 9.3], [6.12, 4.71, 9.31], [0.86, 0.86, 7.24], [7.98, 1.63, 6.18], [7.49, 3.15, 9.35], [0.82, 5.85, 4.05], [7.59, 5.35, 2.43], [11.38, 4.1, 12.62], [2.88, 0.55, 1.0], [6.44, 11.11, 8.91], [11.09, 5.99, 3.05], [3.16, 10.55, 13.38], [6.24, 7.62, 7.04], [3.09, 2.66, 8.31], [6.15, 1.9, 0.11], [4.45, 13.33, 7.1], [2.44, 2.75, 4.89], [11.95, 13.19, 1.24], [9.32, 2.18, 2.5], [11.66, 2.91, 5.23], [13.32, 2.76, 1.92], [2.96, 10.25, 9.57], [3.57, 10.23, 6.13], [4.64, 7.52, 3.79], [5.6, 4.23, 5.17], [1.16, 11.16, 9.25], [3.06, 3.31, 11.8], [8.51, 8.38, 4.07], [10.75, 13.03, 4.69], [5.73, 0.78, 3.74], [13.41, 10.79, 12.87], [7.43, 11.42, 5.4], [2.96, 6.9, 12.29], [8.24, 12.34, 1.92], [9.53, 12.66, 8.37]], "Se": [[1.25, 3.84, 8.45], [2.8, 6.4, 6.86], [9.86, 11.56, 12.1], [4.88, 7.54, 13.15], [10.7, 7.49, 12.85], [0.19, 12.57, 6.4]]}}, "density": {"method": "The volume that VASP's r²SCAN+rVV10 gave after the learned potential's quench.", "known_error": "It was about 4% under the measured density in 32 chalcogenide glasses and films.", "g_per_cm3": 3.65}, "thermal_conductivity": {"method": "Calculated by the harmonic theory of Allen and Feldman, in r²SCAN+rVV10 without spin, by our plane-wave PAW DFT code. That relaxed the cell's atoms again at its volume, to 0.003 eV/Å, and found its force constants by perturbation theory, at 420 eV and Γ. They were interpolated to 4×4×4 wavevectors. The long-ranged forces of the Born charges are left out in this cell, where the filled and empty levels at that k-point, which may be a defect's, lie within 0.5 eV, and the levels there are smeared by 0.05 eV. A mode's diffusivity sums its couplings to the others by the heat flux, and we gave that sum's delta function a Gaussian's standard deviation of 0.64 meV, which is four spacings of the lower half of the modes. The modes have Bose–Einstein statistics, and the structure is frozen at every temperature. Anharmonicity, the long free paths of sound waves, any electrons' heat and a film's interfaces are left out.", "known_error": "It usually reads low, and it failed its check on changes. For about 35 chalcogenide glasses and films at room temperature, it gave a median of about 0.75 of the measured value, and 0.6 to 1.15 for eight in ten. Most bulk selenides read about 0.7, as did Ge₂Sb₂Te₅, the best-measured film, while one laboratory's films and two Te-rich glasses mostly read high. It followed the changes among bulk Ge–Ga–Se glasses, but among like tellurides it did worse than assuming none. Other temperatures are unchecked, and many such glasses soften or crystallise below 600 K.", "at_300_k_w_per_m_k": 0.208, "along_x_y_and_z_at_300_k_w_per_m_k": [0.2, 0.216, 0.208], "by_temperature_w_per_m_k": {"100 K": 0.17, "150 K": 0.19, "200 K": 0.2, "250 K": 0.205, "300 K": 0.208, "400 K": 0.211, "500 K": 0.212, "600 K": 0.213}}, "run_times": ["r²SCAN+rVV10 relaxation, perturbation theory and Allen–Feldman sums in our DFT code (100 atoms): 653 s on 16 vCPUs (AMD EPYC)."]}